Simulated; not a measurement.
{"formula": "Rb3YSc2Te6", "space_group": "C2/m", "property": "band gap", "method": {"name": "HSE06, without phonons or spin–orbit coupling, but for the values that name the coupling", "program": "dft", "known_error": "In our tests on 150 semiconductors to which it gave 1 to 4 eV, HSE06 missed the measured gap by 0.3 eV on average, and was up to about 1 eV too narrow in ionic ones."}, "notes": ["The change that spin–orbit coupling makes to the gap is from HSE06 made self-consistent with it.", "In our tests on 16 gaps under 4 eV, HSE06 with the coupling was 0.2 eV narrower than measured on average, and it can be 1 eV narrower in an ionic crystal.", "Coordinates of k are in the reciprocal axes of the conventional cell."], "values": {"band_gap_eV": 1.73, "gap_type": "indirect", "valence_top_at": "Γ", "conduction_bottom_at": "zone-boundary point k = (0, 1, 0)", "least_direct_gap_eV": 2.44, "least_direct_gap_at": "Γ", "band_gap_with_spin_orbit_eV": 1.41, "least_direct_gap_with_spin_orbit_eV": 2.11}, "structure": {"cell": {"a": 7.563, "b": 13.097, "c": 8.775, "beta": 106.71}, "sites": [["Rb", "2a", 0, 0, 0], ["Rb", "4g", 0, 0.3374, 0], ["Y", "2d", 0, 0.5, 0.5], ["Sc", "4h", 0, 0.1672, 0.5], ["Te", "4i", 0.2196, 0, 0.6937], ["Te", "8j", 0.2376, 0.3276, 0.6955]], "relaxed_in": "r²SCAN+rVV10", "starting_structure": "a calculated one from the Alexandria database"}, "ground_state": {"method": "r²SCAN+rVV10", "program": "dft", "energy_above_hull_meV_per_atom": 5, "band_gap_eV": 1.27, "band_gap_with_spin_orbit_eV": 0.99, "magnetic_order": "none"}, "run_times": {"this_property": ["HSE06 single point with band energies (12 atoms, 36 k-points, bands at 4 k-points): 30 s on 32 vCPUs (Intel Xeon).", "HSE06 single point (12 atoms, 12 k-points): 16 s on 16 vCPUs (Intel Xeon).", "HSE06+SOC single point (12 atoms, 12 k-points): 65 s on 16 vCPUs (Intel Xeon).", "Together these used 38 vCPU-minutes."]}}